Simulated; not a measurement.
{"formula": "MnSe2", "space_group": "Pa-3", "property": "the gap in a hybrid made for molecules, with unscreened exchange at long range", "method": {"name": "a long-range corrected hybrid, starting from the crystal as relaxed in r²SCAN", "program": "dft", "settings": {"hybrid": "CAM-B3LYP"}, "run_in": "CAM-B3LYP", "as_run": ["The DFT code calculated the crystal as relaxed in r²SCAN, with no atom moved and in its magnetic order, in CAM-B3LYP, which has 19% exact exchange at short range and 65% at long range, with parameters fitted to molecules."], "in_general": "CAM-B3LYP (Yanai et al., 2004) and LC-ωPBE (Vydrov and Scuseria, 2006) lack a crystal's screening. Spin–orbit coupling and zero-point motion are left out. Allowing for those, in our tests CAM-B3LYP's gaps were 1 to 3 eV too wide in semiconductors and main-group oxides, and LC-ωPBE's 4 to 5, reaching 5 and 7 with partly filled d shells. CAM-B3LYP was within about 1 eV in alkali halides and alkaline-earth fluorides. The DFT code gives the levels and the moments. Our own scripts find the band edges, taking levels between the k-mesh's points from a like hybrid of shorter range."}, "notes": ["The DFT code calculated the crystal as relaxed in r²SCAN, with no atom moved and in its magnetic order, in CAM-B3LYP, which has 19% exact exchange at short range and 65% at long range, with parameters fitted to molecules."], "values": {"band_gap_by_CAM-B3LYP_in_eV": 4.42}, "structure": {"cell": {"a": 6.407}, "sites": [["Mn", "4a", 0, 0, 0], ["Se", "8c", 0.3924, 0.3924, 0.3924]], "relaxed_in": "r²SCAN", "starting_structure": "a measured one from the Crystallography Open Database"}, "notes_on_the_results": {"notes": ["Band gap (CAM-B3LYP): 4.42 eV, indirect. The least direct gap is 4.69 eV. That is in the zone of the magnetic cell, which is twice as large as the crystal's primitive cell and folds its bands. r²SCAN's own gap is 0.77 eV, and its least direct gap is 1.02 eV.", "Moments in CAM-B3LYP: Mn 4.46 (4.34 before) μB, with a net moment of 0.00 μB per formula unit."]}, "run_times": {"this_calculation": ["CAM-B3LYP single point (24 atoms, 18 k-points, spin-polarised): 9.8 min on 16 vCPUs (AMD EPYC).", "The DFT code, double-range-separated hybrid single point with band energies (24 atoms, 18 k-points, bands at 8 k-points, spin-polarised): 16 min on 32 vCPUs (Intel Xeon).", "Together these used 11 vCPU-hours."]}}